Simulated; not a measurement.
{"material": "ScNi₅ on c-BN(001)", "family": "contacts to nitride semiconductors", "design": {"semiconductor": "c-BN", "face": "(001)", "contact": "ScNi5"}, "name": "ScNi₅ on c-BN(001)", "semiconductor": "c-BN", "semiconductor_face": "(001)", "contact": "ScNi5", "contact_structure": "relaxed from COD 1523295", "contact_space_group": "P6/mmm", "spin": "collinear, started from parallel moments", "terminating_element": null, "segregated_element": null, "method": "Periodic cells of alternating semiconductor and contact, each with two interfaces and its own orientation of the contact, which takes the strain. The learned potential PET-MAD chose each cell's endings and arrangement. Our DFT code then relaxed all but the semiconductor's middle in r²SCAN (PAW, 480 eV). A barrier joins r²SCAN's Fermi level to the bulk's HSE06 band edges through the electrostatic potential in that middle, with spin–orbit coupling in the valence edge. It and the interface energy are means of the cell's two interfaces. The interface energy is against the bulk semiconductor and the strained contact, whose strain energy is r²SCAN's, at the chemical potentials given, which are in the middle of any range that is left free, and against the pure element for any added atoms. What any stress in that crystal adds to their difference is taken out. The comparison with measurements doesn't test that strain energy. The interface energy with no reservoir has each cell at the potentials that favour it least, of those that the two crystals allow. A relaxation has settled once its forces are under 0.12 eV/Å and the next step promises under 0.03 eV, or once they are under 0.35 eV/Å and two steps have gained under 0.03 eV.", "check_against_measurements": {"summary": "This method failed its comparison with measurements on such contacts. Against published electron barriers of 13 contacts on GaN and AlN, it was 1.16 eV off (root mean square), though studies of n-type and p-type layers differ by more than that among themselves. Within one study, the difference between two contacts was 1.00 eV off, which is worse than the 0.42 eV of predicting none. AlGaN₂, BN, most compounds and interface energies are unchecked. That comparison came before the search was made to favour stoichiometric faces, and a rerun of most of its cases was still worse than predicting none. The calculated gaps of GaN and AlN are 3.15 and 5.61 eV, against a measured 3.43 (Liu et al., MRS Proceedings) and 6.02 (Physical Review B 82, 075208, 2010). So these values are this method's, and aren't known to be a real contact's.", "properties": {}}, "notes": ["with one cell, the barrier is that of the arrangement found, and another search could give a different one", "every interface is clean and at 0 K; the search lets the outer 3 to 4 Å of each crystal mix, which for a reactive metal can take up most or all of the contact, as that may be only 11 Å thick", "the search is short and can miss the lowest arrangement, and the barriers have no image lowering or band bending", "the k-mesh is shifted to leave out the zone's centre, so states at a band's very edge aren't sampled; a negative barrier means that the Fermi level lies in the band, and its size is rough", "VASP supplied the band edges' small steps from the k-mesh to the true extrema, and the spin–orbit shift", "in choosing the cells, any more or less N than a stoichiometric face has was priced at whichever end of the semiconductor's range of chemical potentials favours it least"], "electron_barrier_eV": 3.13, "hole_barrier_eV": 2.65, "hse06_band_gap_eV": 5.78, "interface_energy_J_per_m2": 3.39, "interface_energy_with_no_reservoir_J_per_m2": 3.76, "values_are": "means over the cells", "cells_without_a_result": 0, "barrier_standard_error_eV": 0.27, "barrier_standard_error_is": "from the 0.27 eV by which such a contact's cells usually scatter", "chemical_potentials_against_the_elements_eV": {"B": -1.32, "N": -1.32, "Sc": -0.8, "Ni": -0.16}, "cells": [{"contact_face": "(10-10)", "contact_strains_percent": [1.4, -6.7], "area_angstrom2": 52.2, "formula": "B73N73Ni50Sc13", "electron_barrier_eV": 3.13, "hole_barrier_eV": 2.65, "interface_energy_J_per_m2": 3.39, "k_mesh": [6, 4, 1], "largest_force_eV_per_angstrom": 0.343, "relaxation_settled": true, "thickest_mixed_layer_angstrom": 0.5, "contact_atoms": 63, "contact_atoms_over_3.6_angstrom_from_the_semiconductors": 40, "structure_from_the_learned_potential": {"lattice_angstrom": [[2.555, 5.11, 0.0], [-7.665, 5.11, 0.0], [2.158, -0.131, 31.665]], "species": ["Ni", "Ni", "Ni", "Ni", "Ni", "Ni", "Ni", "Ni", "Ni", "Ni", "Ni", "Ni", "Sc", "Sc", "Sc", "Sc", "Ni", "B", "Ni", "Ni", "N", "N", "N", "N", "N", "B", "B", "B", "B", "B", "B", "B", "B", "N", "N", "N", "N", "N", "N", "N", "N", "B", "B", "B", "B", "B", "B", "B", "B", "N", "N", "N", "N", "N", "N", "N", "N", "B", "B", "B", "B", "B", "B", "B", "B", "N", "N", "N", "N", "N", "N", "N", "N", "B", "B", "B", "B", "B", "B", "B", "B", "N", "N", "N", "N", "N", "N", "N", "N", "B", "B", "B", "B", "B", "B", "B", "B", "N", "N", "N", "N", "N", "N", "N", "N", "B", "B", "B", "B", "B", "B", "B", "B", "N", "N", "N", "N", "N", "N", "N", "N", "B", "B", "B", "B", "B", "B", "B", "B", "N", "N", "N", "N", "N", "N", "N", "N", "B", "B", "B", "B", "B", "B", "B", "B", "N", "N", "N", "N", "N", "N", "N", "N", "B", "B", "B", "B", "B", "B", "B", "B", "N", "N", "N", "N", "Ni", "Ni", "Ni", "Ni", "Ni", "Sc", "Sc", "Sc", "Ni", "Ni", "Ni", "Ni", "Ni", "Ni", "Ni", "Ni", "Ni", "Ni", "Ni", "Ni", "Ni", "Ni", "Ni", "Sc", "Sc", "Sc", "Ni", "Ni", "Ni", "Ni", "Ni", "Ni", "Ni", "Ni", "Ni", "Ni", "Ni", "Ni", "Ni", "Ni", "Ni", "Sc", "Sc", "Sc"], "cartesian_positions_angstrom": [[-4.484, 6.078, -12.537], [1.41, 4.383, -12.336], [-2.782, 2.7, -12.257], [-0.763, 1.458, -12.131], [-2.371, 4.99, -11.951], [-4.16, 8.193, -11.73], [-6.349, 7.298, -11.723], [-4.617, 4.062, -11.552], [-0.236, 5.855, -10.922], [-0.604, 3.598, -11.237], [-6.654, 5.188, -10.999], [-2.229, 6.989, -10.88], [-4.408, 6.284, -9.844], [-5.949, 8.852, -9.67], [-2.942, 3.723, -9.609], [-0.736, 1.583, -9.616], [-3.261, 8.466, -9.259], [-1.312, 6.493, -9.177], [-0.846, 4.637, -8.847], [-6.425, 5.49, -8.64], [1.275, 5.118, -8.137], [-3.813, 5.14, -8.162], [-6.406, 7.414, -8.147], [-1.295, 2.787, -8.084], [-1.278, 7.553, -8.14], [-0.026, 2.564, -7.246], [-2.521, 2.589, -7.229], [2.414, 5.097, -7.16], [-4.991, 5.098, -7.223], [0.15, 5.121, -7.153], [-2.662, 5.118, -7.223], [-2.44, 7.676, -7.226], [-5.289, 7.617, -7.19], [-5.112, 8.905, -6.346], [-2.56, 6.397, -6.358], [0.008, 6.398, -6.316], [-5.108, 3.823, -6.341], [-0.023, 1.274, -6.29], [0.029, 3.838, -6.287], [-2.574, 3.853, -6.305], [-5.09, 6.381, -6.325], [-3.834, 8.926, -5.432], [-1.266, 6.395, -5.419], [-1.278, 3.84, -5.414], [-6.397, 6.375, -5.404], [-1.28, 1.282, -5.382], [1.275, 3.816, -5.374], [-3.83, 6.394, -5.408], [-3.824, 3.837, -5.394], [-6.388, 5.097, -4.527], [-1.282, 5.114, -4.525], [-1.278, 7.665, -4.517], [-1.279, 2.562, -4.508], [-6.387, 7.648, -4.504], [-3.828, 7.664, -4.52], [1.278, 5.106, -4.499], [-3.832, 5.113, -4.514], [-5.108, 7.662, -3.606], [0.0, -0.006, -3.602], [-2.552, 5.114, -3.606], [-2.554, 7.667, -3.609], [-5.107, 5.112, -3.607], [-0.0, 2.555, -3.601], [-0.005, 5.112, -3.604], [-2.554, 2.557, -3.605], [-5.11, 8.942, -2.71], [0.0, 1.278, -2.71], [-2.555, 6.387, -2.71], [-5.11, 3.832, -2.71], [-5.11, 6.387, -2.71], [0.0, 3.832, -2.71], [0.0, 6.387, -2.71], [-2.555, 3.832, -2.71], [-3.832, 6.387, -1.807], [-3.832, 8.942, -1.807], [-1.278, 3.832, -1.807], [-1.278, 6.387, -1.807], [-3.832, 3.832, -1.807], [-6.387, 6.387, -1.807], [1.278, 3.832, -1.807], [-1.278, 1.278, -1.807], [-3.832, 7.665, -0.903], [-6.387, 5.11, -0.903], [-1.278, 5.11, -0.903], [-1.278, 7.665, -0.903], [-3.832, 5.11, -0.903], [-6.387, 7.665, -0.903], [1.278, 5.11, -0.903], [-1.278, 2.555, -0.903], [-2.555, 5.11, 0.0], [-2.555, 7.665, 0.0], [0.0, 2.555, 0.0], [0.0, 5.11, 0.0], [-2.555, 2.555, 0.0], [-5.11, 5.11, 0.0], [-5.11, 7.665, 0.0], [0.0, 0.0, 0.0], [-2.555, 6.387, 0.903], [-5.11, 3.832, 0.903], [0.0, 3.832, 0.903], [0.0, 6.387, 0.903], [-2.555, 3.832, 0.903], [-5.11, 6.387, 0.903], [-5.11, 8.942, 0.903], [0.0, 1.278, 0.903], [-1.278, 3.832, 1.807], [-1.278, 6.387, 1.807], [-6.387, 6.387, 1.807], [1.278, 3.832, 1.807], [-1.278, 1.278, 1.807], [-3.832, 3.832, 1.807], [-3.832, 6.387, 1.807], [-3.832, 8.942, 1.807], [-1.278, 5.11, 2.71], [-1.278, 7.665, 2.71], [-6.387, 7.665, 2.71], [1.278, 5.11, 2.71], [-1.278, 2.555, 2.71], [-3.832, 5.11, 2.71], [-3.832, 7.665, 2.71], [-6.387, 5.11, 2.71], [-0.002, 2.565, 3.598], [-0.001, 5.111, 3.607], [-5.109, 5.104, 3.604], [-5.104, 7.664, 3.594], [0.004, 0.005, 3.598], [-2.56, 2.556, 3.61], [-2.556, 5.102, 3.607], [-2.553, 7.66, 3.605], [0.004, 3.838, 4.503], [-0.001, 1.287, 4.498], [-5.098, 8.935, 4.493], [-5.104, 3.824, 4.517], [-5.109, 6.386, 4.506], [-0.002, 6.392, 4.514], [-2.556, 3.833, 4.524], [-2.555, 6.376, 4.511], [1.296, 3.839, 5.377], [-6.395, 6.421, 5.372], [-3.829, 8.927, 5.388], [-1.276, 1.29, 5.393], [-3.831, 6.352, 5.391], [-1.267, 3.851, 5.416], [-1.275, 6.371, 5.43], [-3.839, 3.824, 5.442], [1.296, 5.089, 6.263], [-6.409, 5.107, 6.286], [-1.252, 2.571, 6.28], [-6.371, 7.676, 6.312], [-1.272, 5.112, 6.337], [-3.827, 7.642, 6.332], [-3.839, 2.547, 6.35], [-3.86, 5.108, 6.352], [-0.042, 0.103, 7.139], [-5.155, 5.309, 7.142], [-2.554, 7.445, 7.185], [0.003, 2.673, 7.185], [0.055, 5.112, 7.246], [-5.103, 7.575, 7.226], [-2.489, 2.536, 7.267], [-2.546, 5.078, 7.311], [0.319, 6.351, 8.052], [0.05, 3.826, 8.098], [-2.502, 6.374, 8.166], [-2.647, 3.781, 8.146], [-3.964, 9.226, 8.277], [-5.626, 6.365, 8.755], [-0.373, 1.184, 8.792], [-3.396, 7.376, 9.547], [-1.304, 3.934, 9.469], [-3.932, 4.8, 9.541], [-0.717, 6.845, 9.68], [1.426, 3.643, 9.666], [-3.879, 9.429, 10.64], [-0.707, 2.421, 11.09], [-2.428, 5.924, 11.283], [-6.33, 6.475, 11.106], [-0.4, 4.66, 11.544], [-2.169, 8.127, 11.585], [-4.322, 7.392, 11.747], [1.844, 5.412, 11.664], [-2.54, 3.743, 11.599], [1.299, 3.285, 12.387], [-0.295, 6.752, 12.395], [-4.547, 5.16, 12.271], [-5.503, 6.719, 13.704], [0.606, 5.077, 13.692], [-3.704, 3.43, 13.68], [-4.142, 9.333, 13.681], [-0.767, 2.555, 13.778], [-2.48, 5.977, 13.827], [1.405, 3.352, 15.049], [-0.31, 6.79, 15.044], [-4.605, 5.081, 15.087], [-4.353, 7.212, 15.796], [1.604, 5.484, 15.776], [-2.66, 3.814, 15.796], [-2.233, 8.061, 15.758], [-6.493, 6.361, 15.895], [-0.523, 4.644, 15.756], [-4.155, 9.352, 16.548], [-0.744, 2.502, 16.482], [-2.401, 5.938, 16.549], [-3.21, 7.703, 17.877], [-0.185, 0.722, 17.983], [-1.527, 4.18, 17.88], [-4.51, 5.063, 17.819], [1.391, 3.347, 17.765], [-0.273, 6.877, 17.817]]}, "structure_relaxed_in_r2scan": {"lattice_angstrom": [[2.555, 5.11, 0.0], [-7.665, 5.11, 0.0], [2.136, -0.168, 31.741]], "species": ["Ni", "Ni", "Ni", "Ni", "Ni", "Ni", "Ni", "Ni", "Ni", "Ni", "Ni", "Ni", "Sc", "Sc", "Sc", "Sc", "Ni", "B", "Ni", "Ni", "N", "N", "N", "N", "N", "B", "B", "B", "B", "B", "B", "B", "B", "N", "N", "N", "N", "N", "N", "N", "N", "B", "B", "B", "B", "B", "B", "B", "B", "N", "N", "N", "N", "N", "N", "N", "N", "B", "B", "B", "B", "B", "B", "B", "B", "N", "N", "N", "N", "N", "N", "N", "N", "B", "B", "B", "B", "B", "B", "B", "B", "N", "N", "N", "N", "N", "N", "N", "N", "B", "B", "B", "B", "B", "B", "B", "B", "N", "N", "N", "N", "N", "N", "N", "N", "B", "B", "B", "B", "B", "B", "B", "B", "N", "N", "N", "N", "N", "N", "N", "N", "B", "B", "B", "B", "B", "B", "B", "B", "N", "N", "N", "N", "N", "N", "N", "N", "B", "B", "B", "B", "B", "B", "B", "B", "N", "N", "N", "N", "N", "N", "N", "N", "B", "B", "B", "B", "B", "B", "B", "B", "N", "N", "N", "N", "Ni", "Ni", "Ni", "Ni", "Ni", "Sc", "Sc", "Sc", "Ni", "Ni", "Ni", "Ni", "Ni", "Ni", "Ni", "Ni", "Ni", "Ni", "Ni", "Ni", "Ni", "Ni", "Ni", "Sc", "Sc", "Sc", "Ni", "Ni", "Ni", "Ni", "Ni", "Ni", "Ni", "Ni", "Ni", "Ni", "Ni", "Ni", "Ni", "Ni", "Ni", "Sc", "Sc", "Sc"], "cartesian_positions_angstrom": [[-4.474, 6.087, -12.523], [1.438, 4.407, -12.345], [-2.779, 2.71, -12.273], [-0.77, 1.486, -12.114], [-2.352, 4.993, -11.941], [-4.151, 8.202, -11.742], [-6.347, 7.323, -11.754], [-4.603, 4.068, -11.54], [-0.219, 5.885, -10.918], [-0.588, 3.623, -11.223], [-6.639, 5.207, -11.037], [-2.226, 6.993, -10.878], [-4.437, 6.261, -9.81], [-5.946, 8.877, -9.662], [-2.924, 3.712, -9.583], [-0.673, 1.612, -9.592], [-3.269, 8.442, -9.257], [-1.305, 6.468, -9.144], [-0.867, 4.642, -8.834], [-6.455, 5.41, -8.646], [1.267, 5.112, -8.134], [-3.801, 5.135, -8.158], [-6.4, 7.414, -8.141], [-1.293, 2.75, -8.075], [-1.282, 7.551, -8.137], [-0.025, 2.56, -7.236], [-2.514, 2.574, -7.216], [2.444, 5.094, -7.176], [-5.002, 5.097, -7.244], [0.12, 5.119, -7.149], [-2.6, 5.109, -7.25], [-2.465, 7.668, -7.224], [-5.281, 7.613, -7.185], [-5.116, 8.904, -6.341], [-2.555, 6.39, -6.352], [0.004, 6.392, -6.306], [-5.1, 3.826, -6.35], [-0.02, 1.271, -6.295], [0.026, 3.828, -6.289], [-2.564, 3.841, -6.305], [-5.083, 6.377, -6.331], [-3.825, 8.918, -5.445], [-1.27, 6.393, -5.42], [-1.275, 3.842, -5.412], [-6.398, 6.367, -5.418], [-1.275, 1.278, -5.387], [1.274, 3.812, -5.388], [-3.821, 6.385, -5.423], [-3.822, 3.839, -5.406], [-6.384, 5.091, -4.532], [-1.282, 5.114, -4.515], [-1.278, 7.666, -4.509], [-1.274, 2.563, -4.502], [-6.38, 7.645, -4.51], [-3.824, 7.66, -4.527], [1.284, 5.094, -4.5], [-3.834, 5.114, -4.513], [-5.102, 7.661, -3.619], [0.006, -0.001, -3.612], [-2.556, 5.111, -3.612], [-2.557, 7.665, -3.617], [-5.11, 5.107, -3.618], [0.007, 2.554, -3.608], [0.002, 5.112, -3.61], [-2.551, 2.557, -3.609], [-5.11, 8.942, -2.71], [0.0, 1.278, -2.71], [-2.555, 6.387, -2.71], [-5.11, 3.832, -2.71], [-5.11, 6.387, -2.71], [0.0, 3.832, -2.71], [0.0, 6.387, -2.71], [-2.555, 3.832, -2.71], [-3.832, 6.387, -1.807], [-3.832, 8.942, -1.807], [-1.278, 3.832, -1.807], [-1.278, 6.387, -1.807], [-3.832, 3.832, -1.807], [-6.387, 6.387, -1.807], [1.278, 3.832, -1.807], [-1.278, 1.278, -1.807], [-3.832, 7.665, -0.903], [-6.387, 5.11, -0.903], [-1.278, 5.11, -0.903], [-1.278, 7.665, -0.903], [-3.832, 5.11, -0.903], [-6.387, 7.665, -0.903], [1.278, 5.11, -0.903], [-1.278, 2.555, -0.903], [-2.555, 5.11, 0.0], [-2.555, 7.665, 0.0], [0.0, 2.555, 0.0], [0.0, 5.11, 0.0], [-2.555, 2.555, 0.0], [-5.11, 5.11, 0.0], [-5.11, 7.665, 0.0], [0.0, 0.0, 0.0], [-2.555, 6.387, 0.903], [-5.11, 3.832, 0.903], [0.0, 3.832, 0.903], [0.0, 6.387, 0.903], [-2.555, 3.832, 0.903], [-5.11, 6.387, 0.903], [-5.11, 8.942, 0.903], [0.0, 1.278, 0.903], [-1.278, 3.832, 1.807], [-1.278, 6.387, 1.807], [-6.387, 6.387, 1.807], [1.278, 3.832, 1.807], [-1.278, 1.278, 1.807], [-3.832, 3.832, 1.807], [-3.832, 6.387, 1.807], [-3.832, 8.942, 1.807], [-1.278, 5.11, 2.71], [-1.278, 7.665, 2.71], [-6.387, 7.665, 2.71], [1.278, 5.11, 2.71], [-1.278, 2.555, 2.71], [-3.832, 5.11, 2.71], [-3.832, 7.665, 2.71], [-6.387, 5.11, 2.71], [-0.0, 2.574, 3.605], [-0.004, 5.12, 3.611], [-5.108, 5.112, 3.612], [-5.109, 7.674, 3.602], [0.002, 0.016, 3.604], [-2.562, 2.566, 3.624], [-2.553, 5.103, 3.616], [-2.549, 7.667, 3.614], [0.007, 3.849, 4.505], [0.005, 1.3, 4.499], [-5.105, 8.946, 4.497], [-5.113, 3.83, 4.521], [-5.109, 6.398, 4.507], [-0.009, 6.397, 4.517], [-2.563, 3.842, 4.528], [-2.556, 6.383, 4.517], [1.292, 3.847, 5.397], [-6.393, 6.42, 5.382], [-3.835, 8.932, 5.392], [-1.277, 1.302, 5.404], [-3.832, 6.364, 5.404], [-1.272, 3.852, 5.428], [-1.279, 6.372, 5.451], [-3.843, 3.823, 5.451], [1.306, 5.102, 6.282], [-6.403, 5.114, 6.288], [-1.256, 2.579, 6.298], [-6.374, 7.669, 6.312], [-1.268, 5.11, 6.351], [-3.836, 7.658, 6.328], [-3.84, 2.549, 6.366], [-3.864, 5.114, 6.349], [-0.033, 0.11, 7.156], [-5.152, 5.292, 7.152], [-2.565, 7.469, 7.205], [0.004, 2.664, 7.182], [0.057, 5.103, 7.266], [-5.105, 7.598, 7.211], [-2.495, 2.539, 7.271], [-2.549, 5.076, 7.322], [0.3, 6.355, 8.066], [0.056, 3.804, 8.107], [-2.509, 6.381, 8.175], [-2.669, 3.776, 8.165], [-3.991, 9.296, 8.387], [-5.587, 6.416, 8.741], [-0.377, 1.2, 8.812], [-3.362, 7.402, 9.569], [-1.305, 3.943, 9.502], [-3.926, 4.821, 9.539], [-0.726, 6.855, 9.678], [1.393, 3.71, 9.682], [-3.897, 9.39, 10.748], [-0.702, 2.416, 11.101], [-2.421, 5.896, 11.292], [-6.308, 6.476, 11.048], [-0.386, 4.654, 11.581], [-2.16, 8.097, 11.628], [-4.311, 7.334, 11.77], [1.879, 5.431, 11.773], [-2.531, 3.732, 11.679], [1.331, 3.267, 12.399], [-0.284, 6.737, 12.436], [-4.553, 5.126, 12.303], [-5.504, 6.692, 13.738], [0.59, 5.047, 13.741], [-3.722, 3.404, 13.733], [-4.128, 9.297, 13.744], [-0.76, 2.545, 13.823], [-2.478, 5.953, 13.865], [1.418, 3.336, 15.092], [-0.312, 6.769, 15.09], [-4.602, 5.061, 15.14], [-4.355, 7.186, 15.851], [1.602, 5.473, 15.819], [-2.662, 3.797, 15.852], [-2.23, 8.038, 15.817], [-6.5, 6.347, 15.926], [-0.516, 4.626, 15.826], [-4.155, 9.335, 16.588], [-0.75, 2.487, 16.548], [-2.399, 5.917, 16.599], [-3.226, 7.677, 17.934], [-0.161, 0.708, 18.026], [-1.538, 4.166, 17.951], [-4.531, 5.07, 17.869], [1.386, 3.329, 17.821], [-0.292, 6.854, 17.878]]}}], "notes_on_the_results": {"notes": ["the search could add or remove atoms at the chemical potentials given, as if from a reservoir, and the interface energy includes what that gained; had the two crystals been their only source, with pure elements left over, the same cells would give 3.76 J/m², or less if those elements reacted in turn", "the learned potential has no spin; in r²SCAN the moments were started parallel, and some may have turned over; no other start was tried, though another order may lie lower, and the real crystal may be antiferromagnetic or nonmagnetic"]}, "run_times": ["structure search with the learned potential PET-MAD (209 atoms): 1,072 s on 16 vCPUs (Intel Xeon).", "r²SCAN relaxation in our DFT code (209 atoms): 820 s on 16 vCPUs (Intel Xeon).", "r²SCAN single point in our DFT code (209 atoms): 3,496 s on 60 vCPUs (Intel Xeon).", "r²SCAN relaxation of the bulk contact, strained and unstrained, in our DFT code (6 atoms): 139 s on 4 vCPUs (AMD EPYC)."]}